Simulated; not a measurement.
{"formula": "Tl2TiF6", "space_group": "P-3m1", "property": "band gap", "method": {"name": "HSE06, without phonons or spin–orbit coupling, but for the values that name the coupling", "program": "dft", "known_error": "We have no test on such crystals, and in our tests on other compounds of early transition metals HSE06 was usually wider than the measured gap, mostly an edge of absorption, by 0.4 to 1.0 eV."}, "notes": ["The change that spin–orbit coupling makes to the gap is from HSE06 made self-consistent with it.", "In our tests on five halides of Tl or Pb, HSE06's gap with the coupling was 0.4 to 1.0 eV narrower than the measured one."], "values": {"band_gap_eV": 5.12, "gap_type": "indirect", "valence_top_at": "L", "conduction_bottom_at": "Γ", "least_direct_gap_eV": 5.23, "least_direct_gap_at": "L", "band_gap_with_spin_orbit_eV": 5.1, "least_direct_gap_with_spin_orbit_eV": 5.22}, "structure": {"cell": {"a": 5.923, "c": 4.777}, "sites": [["Tl", "2d", "1/3", "2/3", 0.311], ["Ti", "1a", 0, 0, 0], ["F", "6i", 0.1515, 0.8485, 0.7797]], "relaxed_in": "r²SCAN", "starting_structure": "a calculated one from the Materials Project"}, "ground_state": {"method": "r²SCAN", "program": "dft", "energy_above_hull_meV_per_atom": 0, "band_gap_eV": 4.12, "band_gap_with_spin_orbit_eV": 4.11, "magnetic_order": "none"}, "run_times": {"this_property": ["HSE06 single point (9 atoms, 48 k-points): 10 s on 16 vCPUs (Intel Xeon).", "HSE06 single point with band energies (9 atoms, 36 k-points, bands at 1 k-point): 7 s on 16 vCPUs (AMD EPYC).", "HSE06+SOC single point with band energies (9 atoms, 36 k-points, bands at 1 k-point): 39 s on 16 vCPUs (AMD EPYC).", "Together these used 15 vCPU-minutes."]}}